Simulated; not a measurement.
{"formula": "Mn2CrVSe6", "space_group": "R3", "property": "magnetic moments under pressure", "method": {"name": "r²SCAN, from cells of slightly less and more volume with the shape and atoms relaxed, at 0 K", "program": "dft", "known_error": "In our tests of r²SCAN on three strongly magnetic metals, the net moment's fall with pressure was within 12% of the measured one in two of them, but three times too small in YFe₂, and in 29 crystals whose d ln m/d ln V was 1 or more, another meta-GGA found no magnetic order in half, and typically differed by a factor of two in the rest."}, "notes": ["r²SCAN can give V, Cr or Mn moments that are too large, or that the real metal lacks, and may then make it far too soft. In one test, on ten metals in which a third or more of the atoms were of those elements and had at least 1 μB, three bulk moduli were 24 to 43% below the measured ones, and the rest within 18%.", "The remaining notes are on the crystal's structure and ground state.", "Without a U, r²SCAN can turn an insulating sulfide or selenide with moments into a metal, as r²SCAN did GaV₄S₈ in our tests, though most such metals had no gap in HSE06 either.", "r²SCAN can give a metal moments that are too large, or that the real one lacks, and can choose the wrong order."], "caution": "The crystal's structure or ground state is in some doubt; see the notes after the results.", "values": {"log_moment_slope_with_log_volume": 0.54, "hydrostatic_bulk_modulus_GPa": 77.3}, "structure": {"cell": {"a": 6.445, "c": 17.142}, "sites": [["Mn", "3a", 0, 0, 0], ["Mn", "3a", 0, 0, 0.5001], ["Cr", "3a", 0, 0, 0.1885], ["V", "3a", 0, 0, 0.6902], ["Se", "9b", -0.002, 0.686, 0.5947], ["Se", "9b", 0.0223, 0.353, 0.7618]], "relaxed_in": "r²SCAN", "starting_structure": "a calculated one from the Alexandria database"}, "ground_state": {"method": "r²SCAN", "program": "dft", "energy_above_hull_meV_per_atom": 49, "magnetic_order": "ferromagnetic"}, "notes_on_the_results": {"notes": ["With 2% less and more volume (steps of 0.02 in ln V), and the shape and atoms relaxed, in the same magnetic order, the pressure changes by +1.62 and −1.48 GPa, which is a bulk modulus of 77.3 GPa. Each 1% of volume changes a by 0.32% and c by 0.37%.", "The integral of the spin density's size, which is 1.53 μB per atom, changes by −1.06% when squeezed and by +1.09% when stretched, so d ln m/d ln V is 0.54. The net moment doesn't change.", "The remaining notes are on the crystal's structure and ground state.", "The Mn and V ions lie on a symmetry axis and, by a rough count from the net moment, may have their d level partly filled, and no run started from a Jahn–Teller distortion that alternates from ion to ion. So r²SCAN could have missed a gap that needs such a distortion, or an order of the orbitals or charges."]}, "run_times": {"this_property": ["r²SCAN relaxation in a fixed cell, 5 runs (10 atoms, 448 k-points, spin-polarised): from 40 s (1 step) to 79 s (4 steps) on 16 vCPUs (AMD EPYC), summing to 5.0 min."]}}